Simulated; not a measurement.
{"formula": "ZrIrZn2", "space_group": "Pmmn", "property": "plasma frequency and Fermi velocity", "method": {"name": "r²SCAN", "program": "The DFT code and BoltzTraP2 26.3.1", "known_error": "In our tests on 28 metals, its plasma frequencies missed the measured ones by 13% in the median and were mostly too high, most of all in the magnets Fe and FeSn, at 1.7 and 2.6 times the measured."}, "notes": ["BoltzTraP2 interpolated the bands from 693 irreducible k-points. The sums over the Fermi surface are at 300 K, without spin–orbit coupling. The plasma frequency is Drude's, unscreened. All electrons are taken to have one mean free path λ, which isn't calculated. Correlations that make electrons heavier are left out."], "caution": "The crystal's structure or ground state is in some doubt; see the notes after the results.", "values": {"plasma_frequency_eV": 4.29, "rms_fermi_velocity_1e5_m_per_s": 5.54, "resistivity_times_mean_free_path_1e-16_ohm_m2": 15.3, "lowest_plasma_frequency_eV": 3.9, "highest_plasma_frequency_eV": 4.7, "resistivity_times_mean_free_path_along_best_axis_1e-16_ohm_m2": 14.8, "resistivity_times_mean_free_path_along_worst_axis_1e-16_ohm_m2": 15.9}, "structure": {"origin_choice": 2, "cell": {"a": 4.503, "b": 5.747, "c": 4.859}, "sites": [["Zr", "2a", 0.25, 0.25, 0.1275], ["Ir", "2b", 0.25, 0.75, 0.1892], ["Zn", "4e", 0.25, 0.5089, 0.6497]], "relaxed_in": "r²SCAN", "starting_structure": "a calculated one from the Alexandria database"}, "ground_state": {"method": "r²SCAN", "program": "dft", "energy_above_hull_meV_per_atom": 66, "magnetic_order": "none"}, "notes_on_the_results": {"notes": ["The plasma frequency is 4.70 eV along b, 4.23 along a and 3.90 along c, with a root mean square of 4.29. On their own k-mesh, these sums have 0.36 states per eV and atom at the Fermi level.", "The resistivity times λ is 14.8 × 10⁻¹⁶ Ω m² along b, 15.5 along c and 15.9 along a, with a harmonic mean of 15.3.", "The remaining notes are on the crystal's structure and ground state.", "Started from a learned potential's guess instead, DFT relaxes the crystal into another form, with space group Pmmn and 16.42 Å³ per atom, which is 14 meV per atom lower, and which the energy above the hull doesn't count."]}, "run_times": {"this_property": ["r²SCAN single point with band energies (8 atoms, 360 k-points, bands at 112 k-points): 36 s on 4 vCPUs (Intel Xeon).", "r²SCAN single point with band energies, 4 runs (8 atoms, 360 k-points): from 8 s (bands at 280 k-points) to 24 s (bands at 320 k-points) on 16 vCPUs (Intel Xeon), summing to 63 s.", "BoltzTraP2, band interpolation and Boltzmann transport, 3 runs (8 atoms, 4 bands): from 5 s (112 irreducible k-points) to 6 s (693 irreducible k-points) on 4 vCPUs (AMD EPYC), summing to 17 s.", "Together these used 20 vCPU-minutes."]}}